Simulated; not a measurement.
{"formula": "Mg3Fe2O7", "space_group": "Cmc2_1", "property": "lattice thermal conductivity", "of": {"temperature_K": 600}, "method": {"name": "the phonons' Boltzmann equation with three-phonon, four-phonon and isotope scattering but none by spins, and wave-like tunnelling between branches, on forces from r²SCAN+U", "program": "The DFT code, phono3py 4.13 and FourPhonon 1.3, with our own scripts for the force constants", "known_error": "In our test of r²SCAN near 300 K on 7 crystals with such strongly damped phonons, it was typically a factor of 1.4 from the measured value, and mostly too low. None of those was a metal or a magnet, or held hydrogen."}, "notes": ["The crystal is taken as perfectly ordered, and any mixing of its elements on one kind of site, as in a solid solution, would usually lower the conductivity, and greatly if their masses differ widely.", "The conductivity is a mean over directions, for the perfect lattice as it is at 0 K, whether or not that survives to this temperature.", "The force constants were fitted to the forces in 36 randomly displaced supercells, with Born charges found by perturbation theory with PBEsol+U, on the crystal as relaxed in that, with a U of 3.5 eV on Fe.", "The strongest bonds set the cubic forces' share, which says little of a loosely held atom.", "The carriers' medians are weighted by the heat that each mode carries, and that of the free path needn't be the product of the other two. These medians follow whichever modes still carry the heat, so more scattering can raise them.", "Branches are counted from the lowest at each wavevector.", "The phonons' mesh has 294 wavevectors, and a listed mode's share of the heat is that of all its equivalent wavevectors together. The modes nearest Γ also stand for the longer waves that the mesh misses, so their shares, and those of the lowest frequencies, depend on the mesh. The four-phonon rates are sampled at random, so the lifetime and share of a mode that is scattered mostly that way can be far off.", "Tunnelling between branches is in the conductivity, and is left out of the shares of the heat and of the medians.", "An element's sites are numbered in the order in which the structure lists them.", "The heat capacity and the diffusivity too are the vibrations' alone.", "Wavevectors q are in the reciprocal axes of the conventional cell.", "The remaining notes are on the crystal's structure and ground state.", "In our tests on oxides, the gap in r²SCAN with a U missed measured ones by 0.5 eV on average, and was about as often too wide as too narrow.", "r²SCAN+U can choose the wrong magnetic order, or give one to a crystal that really has none."], "caution": "Some of these results are doubtful; see the notes after them.", "structure": {"cell": {"a": 17.212, "b": 5.037, "c": 5.397}, "sites": [["Mg", "4a", 0, 0.2392, 0], ["Mg", "8b", 0.1912, 0.2436, 0.1574], ["Fe", "8b", 0.1047, 0.248, 0.579], ["O", "4a", 0, 0.378, 0.6278], ["O", "8b", 0.0783, 0.0613, 0.2384], ["O", "8b", 0.1324, 0.4535, 0.8868], ["O", "8b", 0.2056, 0.129, 0.528]], "relaxed_in": "r²SCAN+U (U = 2.5 eV on Fe)", "starting_structure": "a calculated one from the Alexandria database"}, "values": {"conductivity_W_per_m_K": 2.4, "conductivity_by_axis_W_per_m_K": {"a": 2.4, "b": 2.5, "c": 2.3}, "isotopically_pure_conductivity_W_per_m_K": 2.4, "conductivity_in_100_nm_grains_W_per_m_K": 2.2, "conductivity_by_axis_within_one_100_nm_grain_W_per_m_K": {"a": 2.2, "b": 2.4, "c": 2.2}, "frequency_below_which_heat_is_carried_in_100_nm_grains_cm-1": {"50%": 87, "90%": 390}, "percent_of_heat_by_the_lowest_three_branches_in_100_nm_grains": 62, "lattice_thermal_diffusivity_mm2_per_s": 0.61, "isochoric_heat_capacity_MJ_per_m3_K": 3.94, "heat_carriers": {"median_free_path_nm": 7.7, "median_speed_km_per_s": 3.8, "median_lifetime_ps": 1.6, "percent_of_heat_capacity_that_carries_half_the_heat": 0.39}, "frequency_below_which_heat_is_carried_cm-1": {"50%": 79, "90%": 355}, "percent_of_heat_by_frequency_cm-1": {"0 to 100": 63, "100 to 200": 17, "200 to 300": 7, "300 to 400": 5, "400 to 500": 3, "500 to 600": 2, "over 600": 3}, "percent_of_heat_by_branch": {"1": 17, "2": 29, "3": 21, "4": 2, "5": 4, "6": 2, "7 to 72": 24}, "modes_that_carry_the_most_heat": [{"branch": 3, "at": "q = (1/3, 0, 0)", "equivalent_wavevectors": 2, "frequency_cm-1": 53, "speed_km_per_s": 8.1, "lifetime_ps": 8.1, "percent_of_heat": 6.5}, {"branch": 3, "at": "q = (0, 0, 1/7)", "equivalent_wavevectors": 2, "frequency_cm-1": 72, "speed_km_per_s": 7.9, "lifetime_ps": 3.3, "percent_of_heat": 4.1}, {"branch": 2, "at": "q = (1/3, 1/7, 1/7)", "equivalent_wavevectors": 8, "frequency_cm-1": 65, "speed_km_per_s": 4.3, "lifetime_ps": 3.2, "percent_of_heat": 3.4}, {"branch": 2, "at": "q = (1/3, 1/7, 0)", "equivalent_wavevectors": 4, "frequency_cm-1": 52, "speed_km_per_s": 4.5, "lifetime_ps": 5.0, "percent_of_heat": 3.3}, {"branch": 2, "at": "q = (1/3, 0, 0)", "equivalent_wavevectors": 2, "frequency_cm-1": 28, "speed_km_per_s": 4.3, "lifetime_ps": 15, "percent_of_heat": 3.3}, {"branch": 2, "at": "q = (0, 1/7, 0)", "equivalent_wavevectors": 2, "frequency_cm-1": 40, "speed_km_per_s": 4.2, "lifetime_ps": 7.7, "percent_of_heat": 2.8}, {"branch": 3, "at": "q = (0, 1/7, 0)", "equivalent_wavevectors": 2, "frequency_cm-1": 75, "speed_km_per_s": 7.4, "lifetime_ps": 2.2, "percent_of_heat": 2.6}, {"branch": 3, "at": "q = (1/3, 0, 1/7)", "equivalent_wavevectors": 4, "frequency_cm-1": 84, "speed_km_per_s": 7.0, "lifetime_ps": 1.6, "percent_of_heat": 2.5}], "heat_capacity_weighted_anharmonic_linewidth_percent_of_frequency": 5.7, "cubic_forces_at_classical_thermal_displacements_percent_of_harmonic": 22, "four_phonon_percent_of_heat_carrying_phonons_scattering": 24, "tunnelling_percent_of_conductivity": 48}, "ground_state": {"method": "r²SCAN+U", "program": "dft", "energy_above_hull_meV_per_atom": 103, "magnetic_order": "antiferromagnetic"}, "notes_on_the_results": {"notes": ["The forces are those of the antiferromagnetic state that was calculated, at 0 K. Its spins or orbitals then have less symmetry than the crystal, so the fit averages the force constants over their domains, and misses the harmonic forces by 0.4%. Heat that the spins carry is left out, and so is their scattering of phonons. That scattering would lower the lattice's part, above all where the spins are disordered. In our test at 300 K, MnF₂, MnO and MnTe, and NiO and Fe₂O₃ with a U, came out at 0.7 to 1.4 times their measured conductivities, but Cr₂O₃ at 3.4 times.", "The conductivity would be 18% higher without four-phonon scattering, and unchanged in the relaxation-time approximation.", "Our own correction for the longest sound waves, which phono3py's mesh samples poorly, gives 9% of the conductivity.", "The grains' walls are taken to scatter every phonon. The conductivity in grains includes 1.2 W/(m K) of tunnelling, which was calculated again with the walls' scattering added to the modes' widths. The values by axis within one grain include tunnelling.", "Tunnelling isn't calculated again for the mean values without four-phonon scattering and with one isotope of each element, but is held at 1.2 W/(m K).", "By the fitted force constants, the lowest optical mode at Γ is 95 cm⁻¹, with 53% of its kinetic energy on O (28% on O2 and 20% on O3), 25% on Fe and 22% on Mg (11% on Mg1 and 11% on Mg2); and the lowest mode of the waves that double the cell, at the zone-boundary point q = (1, 0, 0), is 69 cm⁻¹, moving the atoms mostly along c, with 43% of its kinetic energy on O (18% on O2 and 13% on O3), 32% on Fe and 25% on Mg (21% on Mg2). A mode can be low because its atoms are heavy, so these shares needn't show which atom is held most loosely.", "At 600 K its phonons are strongly damped. Heat then also shifts their frequencies, which is left out, and can change the value by a third or more.", "A separate calculation of its harmonic spectrum, by frozen waves, found no imaginary mode at its own wavevectors."]}, "run_times": {"this_property": ["Drawing of randomly displaced supercells: 4 s on 4 vCPUs (Intel Xeon).", "r²SCAN+U single point, 40 runs (spin-polarised): from 46 s (144 atoms, 6 k-points) to 6.4 min (240 atoms, 9 k-points) on 16 vCPUs, summing to 90 min.", "PBEsol+U single point, 3 runs (48 atoms, spin-polarised): from 50 s (24 k-points) to 2.0 min (96 k-points) on 4 vCPUs, summing to 4.3 min.", "PBEsol+U single point (48 atoms, 96 k-points, spin-polarised): 59 s on 16 vCPUs (AMD EPYC).", "PBEsol+U search for the lowest filling of the orbitals (48 atoms, 9 k-points, spin-polarised, light settings): 79 s on 4 vCPUs (AMD EPYC 7R43).", "PBEsol+U relaxation (48 atoms, 36 k-points, spin-polarised, 7 steps): 63 s on 16 vCPUs (AMD EPYC).", "PBEsol+U single point with band energies, 3 runs (48 atoms, 96 k-points, spin-polarised): from 61 s (bands at 11 k-points) to 1.9 min (bands at 112 k-points) on 16 vCPUs, summing to 4.2 min.", "PBEsol+U DFPT permittivity and Born charges with their ground state (48 atoms, 96 k-points, 384-point k-mesh for the field's response in a reduced basis, spin-polarised): 15 min on 32 vCPUs (AMD EPYC).", "phono3py and FourPhonon, phonon Boltzmann transport with three-phonon scattering and randomly sampled four-phonon processes, after a fit of force constants to given forces (24 atoms, 294 three-phonon q-points): 6.9 min on 16 vCPUs (AMD EPYC).", "Together these used 36 vCPU-hours."]}}